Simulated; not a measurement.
{"formula": "C10H12MnN2O6", "space_group": "C2/c", "property": "band gap", "method": {"name": "HSE06, without phonons or spin–orbit coupling", "program": "dft", "known_error": "We have no test on such salts of divalent manganese, and in our tests on ten ionic halides without moments, to which it gave 4 to 6 eV, HSE06 was 1.1 to 2.6 eV narrower than the measured band gap."}, "notes": ["Excitations within a partly filled d shell can absorb light far below this gap.", "The remaining notes are on the crystal's structure and ground state.", "r²SCAN+rVV10 can choose the wrong magnetic order, or give one to a crystal that really has none."], "values": {"band_gap_eV": 5.0, "gap_type": "direct", "valence_top_at": "Γ", "conduction_bottom_at": "Γ", "least_direct_gap_eV": 5.0}, "structure": {"cell": {"a": 12.661, "b": 9.794, "c": 8.248, "beta": 91.51}, "sites": [["N", "8f", 0.1247, 0.1904, 0.385], ["H", "8f", 0.0753, 0.387, 0.1339], ["H", "8f", 0.0891, 0.51, 0.386], ["H", "8f", 0.112, 0.0964, 0.4342], ["H", "8f", 0.213, 0.4131, 0.133], ["H", "8f", 0.2216, 0.4592, 0.4174], ["H", "8f", 0.2509, 0.1912, 0.2244], ["Mn", "4e", 0, 0.8488, 0.25], ["C", "8f", 0.116, 0.1243, 0.0938], ["C", "8f", 0.1139, 0.3034, 0.4739], ["C", "8f", 0.1439, 0.4251, 0.373], ["C", "8f", 0.1493, 0.3688, 0.201], ["C", "8f", 0.166, 0.215, 0.2243], ["O", "8f", 0.0856, 0.3071, 0.6175], ["O", "8f", 0.0906, 0.0043, 0.1334], ["O", "8f", 0.1108, 0.1712, 0.9523]], "relaxed_in": "r²SCAN+rVV10", "starting_structure": "a measured one from the Crystallography Open Database"}, "ground_state": {"method": "r²SCAN+rVV10", "program": "dft", "energy_above_hull_meV_per_atom": 132, "band_gap_eV": 3.17, "magnetic_order": "antiferromagnetic"}, "notes_on_the_results": {"notes": ["The remaining notes are on the crystal's structure and ground state.", "Its volume ends 6% smaller than in the measured structure from which it began. The calculation leaves out thermal and zero-point expansion."]}, "run_times": {"this_property": ["HSE06 single point with band energies (62 atoms, 12 k-points, bands at 3 k-points, spin-polarised): 2.0 min on 16 vCPUs (AMD EPYC)."]}}